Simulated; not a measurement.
{"formula": "SrCaNF", "space_group": "R3m", "property": "elastic stiffness", "method": {"name": "r²SCAN, from the stresses under strains of about 1% with the atoms relaxed, at 0 K", "program": "dft", "known_error": "In our tests of r²SCAN on semiconductors and insulators without moments, the bulk modulus was typically 6% from the measured one (167 crystals), and the shear modulus 4%, mostly too high (57)."}, "notes": ["The constants are the independent ones, in Voigt's notation, with x along a and y in the plane of a and b.", "The first three moduli are a polycrystal's, as Hill's means of Reuss's and Voigt's bounds, and they give the sound speeds and the Debye temperature. The hydrostatic bulk modulus is a single crystal's, in the limit of zero pressure. The minimum conductivity is Cahill's estimate of what vibrations alone would carry in the same solid fully disordered, at high temperature, and isn't the crystal's.", "An elastically stable crystal can still have unstable vibrations.", "The remaining notes are on the crystal's structure and ground state.", "The gap in r²SCAN is typically 20 to 30% too narrow, by our tests."], "structure": {"cell": {"a": 3.644, "c": 17.791}, "sites": [["Sr", "3a", 0, 0, 0], ["Ca", "3a", 0, 0, 0.4805], ["N", "3a", 0, 0, 0.7462], ["F", "3a", 0, 0, 0.2378]], "relaxed_in": "r²SCAN", "starting_structure": "a calculated one from the Open Quantum Materials Database"}, "values": {"bulk_modulus_GPa": 65.8, "shear_modulus_GPa": 38.3, "young_modulus_GPa": 96.2, "poisson_ratio": 0.26, "elastically_stable": true, "elastic_constants_GPa": {"C11": 139, "C12": 41.1, "C13": 34.8, "C33": 101, "C44": 30.5, "C14": -8.1}, "density_g_per_cm3": 3.91, "hydrostatic_bulk_modulus_GPa": 64.9, "bulk_modulus_bounds_GPa": [64.9, 66.7], "shear_modulus_bounds_GPa": [36.6, 39.9], "universal_anisotropy_index": 0.47, "bulk_over_shear_modulus": 1.72, "young_moduli_along_x_y_z_GPa": [117, 117, 87.8], "linear_compressibilities_along_x_y_z_per_TPa": [4.2, 4.2, 6.99], "longitudinal_sound_speed_km_per_s": 5.46, "transverse_sound_speed_km_per_s": 3.13, "mean_sound_speed_km_per_s": 3.47, "debye_temperature_K": 402, "minimum_lattice_thermal_conductivity_W_per_m_K": 0.98}, "ground_state": {"method": "r²SCAN", "program": "dft", "energy_above_hull_meV_per_atom": 21, "magnetic_order": "none"}, "run_times": {"this_property": ["r²SCAN relaxation in a fixed cell for the elastic constants, 5 runs (4 atoms, 256 k-points): from 7 s (2 steps) to 18 s (5 steps) on 4 vCPUs (AMD EPYC), summing to 70 s."]}}